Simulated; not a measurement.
{"formula": "Zr4CuP", "space_group": "P4/mcc", "property": "electron–phonon coupling and superconductivity", "method": {"name": "Harmonic phonons and their coupling to the electrons by linear response in r²SCAN, without spin–orbit coupling, and then the isotropic Eliashberg equations, with an assumed μ* of 0.13, the conventional value (arXiv:cond-mat/9604124), which we take at the phonons' root mean square energy", "program": "dft", "known_error": "In our tests on 39 superconductors it gave 0.3 to 5.5 times the measured transition temperature, and typically 1.3 times, on 20 its λ was typically 1.5 times the value inferred from experiment, and a few metals that hardly superconduct, or don't, got transitions of up to 12 K."}, "notes": ["The mesh of phonons stands for a supercell 13 Å wide. The electrons' smearing of 0.4 eV, with which the phonons were calculated, can hide a weak charge-density wave. For the sums over the Fermi surface, the phonons and their coupling were interpolated onto a much denser mesh.", "Our own script gets the gap at 0 K, which is Δ and not 2Δ, from the isotropic transition by Mitrović's fit, the coherence length from that gap, and the penetration depth from λ and the plasma energy, as means over directions for a crystal without defects."], "caution": "Some of these results are doubtful; see the notes after them.", "values": {"electron_phonon_coupling_lambda": 0.45, "lambda_by_the_element_that_moves": {"Zr": 0.35, "Cu": 0.07, "P": 0.04}, "three_lowest_branches_share_of_lambda_percent": 22, "most_strongly_coupled_share_of_the_zone_that_gives_half_of_lambda_percent": 45, "superconducting_temperature_K": 0.69, "superconducting_temperature_at_other_mu_star_K": {"0.10": 1.3, "0.16": 0.3}, "superconducting_temperature_anisotropic_K": 0.65, "superconducting_temperature_by_mcmillans_formula_K": 0.79, "superconducting_temperature_by_allen_and_dynes_formula_K": 0.81, "superconducting_gap_meV": 0.1, "london_penetration_depth_nm": 78, "coherence_length_nm": 430, "sommerfeld_coefficient_with_phonon_enhancement_mJ_per_K2_per_mol_of_formula_units": 14, "states_of_both_spins_at_fermi_level_per_eV_per_atom": 0.68, "plasma_energy_eV": 3.1, "root_mean_square_fermi_speed_1e6_m_per_s": 0.32, "coupling_weighted_logarithmic_mean_phonon_energy_meV": 16, "coupling_weighted_root_mean_square_phonon_energy_meV": 18, "lambda_times_mean_square_phonon_energy_meV2": 150, "phonon_energy_below_which_half_of_lambda_lies_meV": 17, "highest_phonon_energy_meV": 39}, "structure": {"cell": {"a": 6.499, "c": 5.355}, "sites": [["Zr", "8m", 0.1599, 0.3465, 0], ["Cu", "2a", 0, 0, 0.25], ["P", "2c", 0.5, 0.5, 0.25]], "relaxed_in": "r²SCAN", "starting_structure": "a calculated one from the Materials Project"}, "ground_state": {"method": "r²SCAN", "program": "dft", "energy_above_hull_meV_per_atom": 65, "magnetic_order": "none"}, "notes_on_the_results": {"notes": ["The density of states is averaged over much less than 0.1 eV, and a mean over that range differs from it.", "The anisotropic transition temperature is from equations that let the gap vary over the Fermi surface, and follow the density of states away from the Fermi level. At a quarter of that temperature, the middle 90% of the states at the Fermi level have gaps of 0.076 to 0.118 meV, a spread of 43% of their mean. With a transition under 1 K, that spread is unsure, and isn't among the values.", "With an eighth of the points on the mesh for the Fermi surface, λ comes out within 1%, and the transition within 0.1 K. The full mesh's density of states is within 3% of the converged one. The phonons' own mesh wasn't refined. At q = (0.5, 0, 0) and q = (0.5, 0, 0.5) in the reciprocal axes of the cell that is given, where a distortion would double the primitive cell, the phonons are merely interpolated, so an instability there could be missed."]}, "run_times": {"this_property": ["r²SCAN single point, 2 runs (12 atoms): 9 s (48 k-points) and 25 s (384 k-points) on 4 vCPUs (AMD EPYC).", "r²SCAN relaxation (12 atoms, 160 k-points, 2 steps): 7 s on 16 vCPUs (AMD EPYC).", "r²SCAN DFPT electron–phonon coupling with its ground state, Boltzmann resistivity and Eliashberg equations (12 atoms, 216 k-points, 8-point q-mesh, 4,096-point fine k- and q-mesh): 56 min on 60 vCPUs (Intel Xeon).", "Together these used 56 vCPU-hours."]}}